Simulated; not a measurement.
{"formula": "Ti3Pd4Au", "space_group": "Pmma", "property": "altermagnetism and spin splitting", "method": {"name": "r²SCAN", "program": "dft", "known_error": "Its classing of a given order agreed with a second analysis for all 137 antiferromagnets in our tests, so it is as sure as the calculated order and structure."}, "notes": ["The values leave out spin–orbit coupling.", "The remaining notes are on the crystal's structure and ground state.", "r²SCAN can give a metal moments that are too large, or that the real one lacks, and can choose the wrong order."], "structure": {"cell": {"a": 9.157, "b": 5.634, "c": 4.8}, "sites": [["Ti", "2a", 0, 0, 0], ["Ti", "2e", 0.25, 0, 0.3801], ["Ti", "2f", 0.25, 0.5, 0.3471], ["Pd", "4h", 0, 0.247, 0.5], ["Pd", "4k", 0.25, 0.2464, 0.8585], ["Au", "2b", 0, 0.5, 0]], "relaxed_in": "r²SCAN", "starting_structure": "a calculated one from the Alexandria database"}, "values": {"is_altermagnet": false, "largest_spin_moment_within_a_sphere_μB": 0.69, "best_other_order_less_best_altermagnet_meV_per_magnetic_atom": -32}, "ground_state": {"method": "r²SCAN", "program": "dft", "energy_above_hull_meV_per_atom": 82, "magnetic_order": "antiferromagnetic"}, "notes_on_the_results": {"notes": ["In the calculated order, spins are parallel out to 2.93 Å, and opposed in all of the Ti1–Ti2 pairs at 3.75 Å and in none of the Ti1–Ti1 pairs at 4.58 Å. An element's sites are numbered as they come in the structure. The real crystal's pattern can be another.", "It isn't an altermagnet, since a translation takes one spin's atoms to the other's, which makes the two spins' bands the same at every k-point. Of the orders that were searched, the best altermagnet lies 32 meV per magnetic atom higher. That compares the best order of each sort on the structure and k-points of the search's rougher runs, and so leaves out what each gains by relaxing."]}}